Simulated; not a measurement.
{"formula": "Cu2AlBSe4", "space_group": "I-4", "property": "dielectric response", "method": {"name": "r²SCAN perturbation theory, at 0 K", "program": "dft"}, "notes": ["Our six compounds of Cu had electronic permittivities 15 to 38% too high.", "The indices and the reflectance, at normal incidence, hold well below the gap and above the vibrations, and the polarisability is by Clausius and Mossotti's relation. A single permittivity is a mean over directions, and the single index and the reflectance follow from the mean electronic permittivity. The principal indices are listed lowest first, and the birefringence is their spread.", "Tensors have x along a and y in the plane of a and b, and a Born tensor is that of the atom at its site's listed position, with a row for each direction of the field. An element's sites are numbered in the structure's order.", "The listed frequencies are harmonic, at Γ and transverse, with each degenerate set given once. Stability away from Γ wasn't calculated.", "The static permittivity is for a cell that keeps its shape, so it leaves out any part from a piezoelectric strain.", "The remaining notes are on the crystal's structure and ground state.", "r²SCAN puts Cu's and Ag's filled d levels too high, so such a compound's gap is typically 0.6 to 1.1 eV too narrow, and can close."], "caution": "Some of these results are doubtful; see the notes after them.", "values": {"static_permittivity": 9.47, "electronic_permittivity": 7.82, "ionic_permittivity": 1.65, "refractive_index": 2.8, "principal_refractive_indices": [2.786, 2.802, 2.802], "birefringence": 0.016, "reflectance_below_the_gap": 0.224, "electronic_polarisability_Å3_per_formula_unit": 25.5, "static_permittivity_tensor": [[9.47, 0, 0], [0, 9.47, 0], [0, 0, 9.47]], "electronic_permittivity_tensor": [[7.85, 0, 0], [0, 7.85, 0], [0, 0, 7.76]], "born_charges_e": [{"site": "Cu1", "mean": 0.73, "tensor": [[0.7, 0.17, 0], [-0.17, 0.7, 0], [0, 0, 0.79]]}, {"site": "Cu2", "mean": 0.78, "tensor": [[0.93, -0.08, 0], [0.08, 0.93, 0], [0, 0, 0.49]]}, {"site": "Al", "mean": 2.61, "tensor": [[2.49, 0.16, 0], [-0.16, 2.49, 0], [0, 0, 2.85]]}, {"site": "B", "mean": 1.79, "tensor": [[1.78, -0.06, 0], [0.06, 1.78, 0], [0, 0, 1.8]]}, {"site": "Se", "mean": -1.48, "tensor": [[-1.64, 0.06, -0.62], [0.16, -1.31, 0.11], [-0.6, 0.01, -1.48]]}], "infrared_active_frequencies_cm-1": [69, 101, 113, 134, 175, 203, 208, 219, 353, 359, 534, 539], "permittivity_that_each_adds": [0.01, 0.0, 0.0, 0.13, 0.23, 0.02, 0.01, 0.08, 0.42, 0.37, 0.28, 0.09], "other_optical_frequencies_cm-1": [194, 200, 235], "highest_polar_longitudinal_frequency_cm-1": 550}, "structure": {"cell": {"a": 5.424, "c": 10.442}, "sites": [["Cu", "2a", 0, 0, 0], ["Cu", "2c", 0, 0.5, 0.25], ["Al", "2b", 0, 0, 0.5], ["B", "2d", 0, 0.5, 0.75], ["Se", "8g", 0.222, 0.2754, 0.8645]], "relaxed_in": "r²SCAN", "starting_structure": "a calculated one from the Open Quantum Materials Database"}, "ground_state": {"method": "r²SCAN", "program": "dft", "energy_above_hull_meV_per_atom": 35, "magnetic_order": "none"}, "notes_on_the_results": {"notes": ["The k-mesh may be coarse for the vibrations. It wasn't refined further, since a small error in their forces would change the static permittivity by under 4%.", "Of the 1.65 that the ions add to the mean permittivity, 0.42 comes from the vibration at 353 cm⁻¹ (kinetic energy 77% Al and 22% Se), 0.37 from that at 359 cm⁻¹ (74% Al and 25% Se) and 0.28 from that at 534 cm⁻¹ (94% B). The lowest vibration that adds 0.1 or more is at 134 cm⁻¹ (48% Cu and 42% Se), and adds 0.13. The polar vibrations' mean frequency, weighted by what each adds and taken over inverse squares, is 258 cm⁻¹. That leaves out those under 134 cm⁻¹, which together add only 0.01.", "The lowest optical vibration's kinetic energy is 58% Cu and 40% Se, and the highest one's 93% B."], "on_the_method": {"known_error": "In our tests against measurements, in r²SCAN, electronic permittivities over 5, in transition metals' compounds, were typically 16% too high (12 crystals), and static ones under 20 in those compounds were 13% off (10, mostly measured at room temperature)."}}, "run_times": {"this_property": ["r²SCAN DFPT Γ-point phonons, permittivity and Born charges with their ground state (8 atoms, 5×5×5 k-mesh, further k-points of its own for the field's response): 35 s on 16 vCPUs (AMD EPYC)."]}}